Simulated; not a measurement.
{"formula": "Rb4Ge3B6O17", "space_group": "Cc", "property": "orbital make-up of the electronic states", "method": {"name": "r²SCAN, with Löwdin's projections of the states", "program": "our DFT code", "known_error": "In our tests on 61 crystals, our DFT code and VASP agreed within 0.05 eV on a centre and 1 point on a share nine times in ten, but another choice of orbitals often changes a share by 10 to 60% of itself, and typically moves a centre by 0.1 eV, or by 0.3 for an early metal's d and 0.7 for a metal's p."}, "notes": ["Our DFT code projects the states on free atoms' orbitals, made orthogonal by Löwdin's method, and our own script averages over energy, so counts and shares are approximate.", "A shell's centre is the mean energy of the middle 80% of its filled states, over all its element's atoms, and its marks are the means around their 10% and 90% points. Its count includes its share of the bonds, so a formally empty shell has one too.", "What a shell has below the lowest energy that is counted, as in the 2s bands of N, O and F, is left out, so its count can be short.", "Energies are from the valence-band top, and states are counted down to −12 eV, or −17 for Rb 4p and Ge 4s. A shell may have gaps between its marks, so its centre is a mean and needn't be a level. Weight in a distant band can pull a mark far out, and the centre too.", "The shares of the highest filled and the lowest empty state are means over any states that are degenerate with them. Those within 0.3 eV can differ, since a flatter band nearby can outweigh that state.", "These states are calculated without spin–orbit coupling, which would split Rb 4p.", "The remaining notes are on the crystal's structure and ground state.", "The gap in r²SCAN is typically 20 to 30% too narrow, by our tests."], "caution": "Some of these results are doubtful; see the notes after them.", "structure": {"cell": {"a": 11.859, "b": 6.967, "c": 20.259, "beta": 103.81}, "sites": [["Rb", "4a", 0, 0.1672, 0], ["Rb", "4a", 0.0909, 0.2667, 0.1846], ["Rb", "4a", 0.2912, 0.2555, 0.7386], ["Rb", "4a", 0.3025, 0.2418, 0.9224], ["Ge", "4a", 0.1242, 0.2726, 0.3823], ["Ge", "4a", 0.1853, 0.3453, 0.541], ["Ge", "4a", 0.4714, 0.2763, 0.2129], ["B", "4a", 0.0281, 0.0949, 0.8427], ["B", "4a", 0.2906, 0.3164, 0.1003], ["B", "4a", 0.3223, 0.3064, 0.3345], ["B", "4a", 0.3296, 0.025, 0.5858], ["B", "4a", 0.4698, 0.0677, 0.3283], ["B", "4a", 0.4785, 0.2234, 0.0805], ["O", "4a", 0.0428, 0.0549, 0.773], ["O", "4a", 0.0487, 0.2431, 0.531], ["O", "4a", 0.0515, 0.2466, 0.6507], ["O", "4a", 0.0521, 0.292, 0.8634], ["O", "4a", 0.1075, 0.0271, 0.3918], ["O", "4a", 0.1847, 0.4254, 0.0732], ["O", "4a", 0.2066, 0.3589, 0.3264], ["O", "4a", 0.2161, 0.3501, 0.4599], ["O", "4a", 0.2518, 0.1101, 0.094], ["O", "4a", 0.3045, 0.2192, 0.591], ["O", "4a", 0.3314, 0.3612, 0.1745], ["O", "4a", 0.349, 0.1178, 0.3324], ["O", "4a", 0.3798, 0.3508, 0.0642], ["O", "4a", 0.4025, 0.4504, 0.3429], ["O", "4a", 0.4364, 0.0175, 0.0758], ["O", "4a", 0.4695, 0.0543, 0.254], ["O", "4a", 0.4884, 0.1241, 0.8579]], "relaxed_in": "r²SCAN", "starting_structure": "a calculated one from the Materials Project"}, "values": {"filled_shells": {"Rb 4p": {"electrons_per_atom": 6.0, "centre_eV": -8.85, "lower_mark_eV": -9.2, "upper_mark_eV": -8.5}, "Ge 4s": {"electrons_per_atom": 0.6, "centre_eV": -7.88, "lower_mark_eV": -9.3, "upper_mark_eV": -4.5}, "Ge 4p": {"electrons_per_atom": 1.0, "centre_eV": -4.6, "lower_mark_eV": -7.3, "upper_mark_eV": -2.0}, "B 2p": {"electrons_per_atom": 1.1, "centre_eV": -5.04, "lower_mark_eV": -7.4, "upper_mark_eV": -2.6}, "O 2p": {"electrons_per_atom": 5.0, "centre_eV": -2.84, "lower_mark_eV": -6.9, "upper_mark_eV": -0.6}}, "shares_within_0.3_eV_of_the_valence_band_top_percent": {"O 2p": 97, "B 2p": 1, "the rest": 2}, "shares_within_0.3_eV_of_the_conduction_band_bottom_percent": {"Ge 4s": 17, "O 2p": 12, "Ge 4p": 1, "B 2p": 1, "the rest": 68}, "shares_of_the_highest_filled_state_percent": {"O 2p": 97, "B 2p": 1, "the rest": 2}, "shares_of_the_lowest_empty_state_percent": {"Ge 4s": 15, "O 2p": 10, "Ge 4p": 1, "B 2p": 1, "the rest": 74}}, "ground_state": {"method": "r²SCAN", "program": "our DFT code", "energy_above_hull_meV_per_atom": 0, "magnetic_order": "none"}, "notes_on_the_results": {"notes": ["The highest energy at which Rb 4p holds most of the states is −8.50 eV, with no empty range between that and the next filled states.", "The rest of the states lies in shells that aren't named, such as most elements' outer s, or in no orbital, as between the atoms. At the conduction-band bottom it is so large that the named shells are a poor description. Most metals' empty p shells aren't projected on, so their neighbours' counts and shares take in part of that weight."]}, "run_times": {"this_property": ["Our DFT code, r²SCAN single point with density of states (60 atoms, 5×5×5 k-mesh, 10×10×10 k-mesh for the density of states): 25 min on 16 vCPUs (AMD EPYC)."]}}